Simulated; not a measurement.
{"formula": "TaCoSn", "space_group": "F-43m", "property": "self-trapping of a carrier as a small polaron", "of": {"carrier": "electron"}, "method": {"name": "r²SCAN supercell at one k-point, searched from several distortions in PBEsol, with the carrier's self-interaction avoided by taking its energy from an orbital of the distorted, neutral cell and its forces from a run with a twentieth of it", "program": "VASP 6.6.1, with our DFT code for the permittivities", "known_error": "In 34 cases in oxides and halides, of which only three were free holes, it agreed with measurement on whether a carrier traps itself."}, "notes": ["The values leave out spin–orbit coupling.", "The remaining notes are on the crystal's structure and ground state.", "In an intermetallic compound, boride, carbide or silicide of a transition metal, the gap in r²SCAN can be too wide as well as too narrow."], "structure": {"cell": {"a": 5.919}, "sites": [["Ta", "4a", 0, 0, 0], ["Co", "4c", 0.25, 0.25, 0.25], ["Sn", "4b", 0.5, 0.5, 0.5]], "relaxed_in": "r²SCAN", "starting_structure": "a calculated one from the Materials Cloud three-dimensional crystals database, as copied in the data set Massive Atomic Diversity"}, "values": {"trapping_energy_eV": 0.0}, "ground_state": {"method": "r²SCAN", "program": "our DFT code", "energy_above_hull_meV_per_atom": 0, "magnetic_order": "none"}, "notes_on_the_results": {"notes": ["The supercell has 48 atoms, and its images lie 10.3 Å apart. In that cell, at one mean-value k-point, away from Γ, VASP relaxed two starting distortions with PBEsol, in which none bound the electron, and then the likeliest of them with r²SCAN. In r²SCAN, at that k-point, the undistorted cell's lowest empty orbital is 73% on Co, 21% on Ta and 6% on Sn, counting only what lies within spheres about the atoms, which would miss much of it if it is s-like.", "No self-trapped electron was found. From the likeliest starting structure it spread too far to count as localised in both functionals, even when the forces that it exerts on the atoms were artificially increased. So the trapping energy is given as 0. A large polaron, wider than the cell, isn't ruled out.", "A starting distortion around a single atom was calculated for Co and Ta, and for no other element. Co is kept low-spin, though an electron may really make it high-spin."]}, "run_times": {"this_property": ["Our DFT code, r²SCAN single point (3 atoms, 6×6×6 k-mesh): 5 s on 4 vCPUs (Intel Xeon).", "Our DFT code, r²SCAN DFPT Γ-point phonons, permittivity and Born charges with their ground state (3 atoms, 7×7×7 k-mesh, further k-points of its own for the field's response): 10 s on 4 vCPUs (Intel Xeon)."]}}